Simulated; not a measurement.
{"formula": "BaSn2Bi2", "space_group": "R-3m", "property": "relaxed structure and formation energy", "method": {"name": "r²SCAN+rVV10", "program": "dft"}, "notes": ["A learned potential took the relaxation's first steps, and DFT finished it. No distortion of lower symmetry was looked for, except any that an order of spins or orbitals brings, so the crystal may be unstable against one.", "The hull is built from a list of measured and predicted phases of these elements, in the same method. Most of those were relaxed by a learned potential and then loosely by DFT, which in a few left the potential's cell as it was.", "Without spin–orbit coupling, which lowers free atoms of Tl, Pb, Bi and Po, the cohesive energy is too high.", "The formation energy is relative to bcc Ba, grey Sn and rhombohedral Bi.", "Our list of phases has no other structure of this formula, so none was compared."], "caution": "Some of these results are doubtful; see the notes after them.", "structure": {"cell": {"a": 4.642, "c": 28.599}, "sites": [["Ba", "3a", 0, 0, 0], ["Sn", "6c", 0, 0, 0.2023], ["Bi", "6c", 0, 0, 0.4132]], "relaxed_in": "r²SCAN+rVV10", "before_relaxation": {"source": "a calculated one from the Alexandria database", "space_group": "R-3m", "cell": {"a": 4.723, "c": 28.836}, "sites": [["Ba", "3a", 0, 0, 0], ["Sn", "6c", 0, 0, 0.2028], ["Bi", "6c", 0, 0, 0.4131]]}}, "values": {"formation_energy_eV_per_atom": -0.425, "energy_above_hull_meV_per_atom": 65, "cohesive_energy_eV_per_atom": 3.28, "band_gap_eV": 0.0, "states_at_fermi_level_per_eV_per_atom": 0.03, "unenhanced_sommerfeld_coefficient_mJ_per_K2_per_mol_of_atoms": 0.06, "density_g_per_cm3": 7.4, "volume_Å3_per_atom": 35.58, "magnetic_order": "none", "formation_energy_with_spin_orbit_eV_per_atom": -0.416, "band_gap_with_spin_orbit_eV": 0.0, "states_at_fermi_level_with_spin_orbit_per_eV_per_atom": 0.03, "dimensions_of_bonding": 3, "is_polar": false, "nearest_neighbours_Å": {"Sn–Bi": 3.05, "Ba–Bi": 3.52}, "neighbours": {"Ba": "6 Bi at 3.52 Å [octahedron, angles 82 to 98°]", "Sn": "3 Bi at 3.05 Å and 3 Sn at 3.37 Å", "Bi": "3 Sn at 3.05 Å and 3 Ba at 3.52 Å"}, "lowest_mixture_of_other_formulas": [{"formula": "BaBi2", "space_group": "P2_1/m", "share_of_atoms": 0.6, "formation_energy_eV_per_atom": -0.817, "structure_is_by_analogy": true}, {"formula": "Sn", "share_of_atoms": 0.4}], "energy_above_that_mixture_meV_per_atom": 65}, "notes_on_the_results": {"notes": ["The values with spin–orbit coupling rest on a further run, with no atom moved. All the others leave it out. The coupling's change in the states at the Fermi level is only rough, above all near a band's edge, since its tetrahedra aren't corrected for the bands' curvature. The states vary steeply with energy near the Fermi level, so their average can be far from the density at that level itself.", "The states at the Fermi level are averaged over about 0.1 eV. Its bands overlap so little that this average may be what gives it most of them, so they and the Sommerfeld coefficient are only rough.", "No moments survive from a start with parallel spins.", "Any gap is under 0.05 eV, as the valence and conduction bands touch or nearly do.", "With spin–orbit coupling it has no gap, as the valence and conduction bands overlap by at least 0.03 eV. Without it there is none, as they touch.", "Its bands, in r²SCAN+rVV10, touch or overlap only slightly, and that functional can close a real gap."], "on_the_method": {"known_error": "On compounds with a large volume per atom in our tests, it missed measured formation enthalpies by 0.06 eV per atom and volumes by 1.7% on average. Its competing phases and elements may have used any of our builds. Put on one zero, their energies agreed within 0.13 meV per atom in nine of ten, but about one magnetic run in fifty ended in another state."}}, "run_times": {"relaxation_and_ground_state": ["The learned potential PET-MAD, first guess at the structure, which DFT may not use (5 atoms): 15 s on 4 vCPUs (AMD EPYC).", "r²SCAN+rVV10 single point, 3 runs (5 atoms): from 7 s (50 k-points, spin-polarised) to 11 s (242 k-points, spin-polarised, light settings) on 4 vCPUs (AMD EPYC), summing to 25 s.", "r²SCAN+rVV10 relaxation, 2 runs (5 atoms): 10 s (256 k-points, 7 steps) and 12 s (578 k-points, 6 steps) on 16 vCPUs (AMD EPYC).", "r²SCAN+rVV10 single point with band energies, 2 runs (5 atoms, 338 k-points): 8 s (bands at 154 k-points) and 13 s (bands at 523 k-points) on 16 vCPUs (AMD EPYC).", "r²SCAN+rVV10 single point with band energies, 2 runs (5 atoms, 338 k-points): 10 s (bands at 11 k-points) and 11 s (bands at 22 k-points) on 4 vCPUs (AMD EPYC).", "r²SCAN+rVV10 single point with density of states (5 atoms, 100 k-points, 800-point k-mesh for the density of states): 14 s on 4 vCPUs (AMD EPYC).", "r²SCAN+rVV10+SOC single point with density of states (5 atoms, 100 k-points, 800-point k-mesh for the density of states): 16 s on 16 vCPUs (AMD EPYC).", "r²SCAN+rVV10+SOC single point with band energies (5 atoms, 100 k-points, bands at 7 k-points): 11 s on 4 vCPUs (AMD EPYC).", "r²SCAN+rVV10+SOC single point with band energies (5 atoms, 100 k-points, with a search for the band edges over many further k-points): 12 s on 16 vCPUs (AMD EPYC).", "Together these used 25 vCPU-minutes."]}}